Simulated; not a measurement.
{"formula": "VMoNiIr", "space_group": "Pmmm", "property": "optical response and colour of a metal", "method": {"name": "r²SCAN", "program": "dft", "known_error": "In our tests on 21 metals, its reflectance near 633 nm missed the measured one by 4 percentage points in the median, but by 19 to 28 in copper, TiN and AuAl₂, and in an earlier test by 38 in VN."}, "notes": ["The spectrum is that of independent particles, without local fields or spin–orbit coupling. The free electrons' damping isn't calculated, but taken as 0.1 eV. The transitions between bands are smeared by 0.1 eV, and their lifetimes, which would smooth peaks and dips, are left out.", "A reflectance is a flat surface's at normal incidence, and the colour is that of its mirror reflection in daylight. They and ε are means over polarisations. The film is free-standing and has that mean ε, and the sunlight is AM1.5G. The sphere is far smaller than the wavelength, and a value for a range is a mean over photon energy.", "The lowest plasmon is taken as the first energy at which ε₁ rises through zero with an ε₂ under 2, or under 5 if that zero is sharp. The strongest peak of energy loss can lie far higher. Over 8 eV ε₁ often grazes zero, so the plasmon can be many eV wide, and another zero could have counted. Its energy hasn't been tested against measurement."], "values": {"unscreened_plasma_energy_of_free_electrons_eV": 5.85, "least_unscreened_plasma_energy_over_polarisations_eV": 5.7, "polarisation_of_plasmon_and_onset": "none, as they are those of the mean ε", "lowest_plasmon_eV": 12.7, "interband_onset_eV": null, "reflectance_percent": {"450 nm": 64, "550 nm": 67, "633 nm": 65, "650 nm": 64}, "permittivity_at_633_nm": {"ε1": 1.2, "ε2": 43}, "interband_ε2": {"0.5 eV": 63, "0.75 eV": 54, "1 eV": 48, "1.25 eV": 51, "1.5 eV": 43, "2 eV": 43, "3 eV": 27, "5 eV": 9.9}, "colour_CIELAB": {"L*": 85, "a*": -1, "b*": 2, "C*": 2}, "sunlight_absorbed_by_an_opaque_piece_percent": 33, "daylight_through_a_10_nm_film_percent": 9, "width_of_hyperbolic_range_eV": 0.0, "absorption_of_a_small_sphere_in_water_um2_per_um3": {"400 to 700 nm": 7.7, "700 to 1350 nm": 3.1}, "mean_interband_ε2_from_800_to_2500_nm": 51}, "structure": {"cell": {"a": 3.661, "b": 3.765, "c": 3.839}, "sites": [["V", "1a", 0, 0, 0], ["Mo", "1f", 0.5, 0.5, 0], ["Ni", "1g", 0, 0.5, 0.5], ["Ir", "1d", 0.5, 0, 0.5]], "relaxed_in": "r²SCAN", "starting_structure": "a calculated one from the Alexandria database"}, "ground_state": {"method": "r²SCAN", "program": "dft", "energy_above_hull_meV_per_atom": 40, "magnetic_order": "none"}, "notes_on_the_results": {"notes": ["The free electrons' plasma energy is 5.85 eV (5.7 along a, 6.0 along b and 5.8 along c). The mean ε₁ first rises through zero at 1.07 eV, but with an ε₂ of 50 that is too damped to count as a plasmon. The lowest zero that is sharp, or has little loss, is the plasmon at 12.70 eV.", "The mean ε₂ of the transitions between bands is already over 1 at 0.3 eV, the lowest energy that is looked at, so no onset is given. A clear window, in which it stays under 1 just above the plasmon, is looked for only where the plasmon lies under 5 eV.", "At 633 nm, by axis, ε is −5.3 + 44i along a, −3.3 + 50i along b and 12 + 36i along c. Depending on the polarisation, it reflects 67% along a, 68% along b and 59% along c, a contrast of 9 points.", "The absorption of a small sphere of it in water has no strong, clear peak between 0.5 and 5 eV, but rises to 43 μm² per μm³ by 5 eV. The sphere's plasmon needs ε₁ near −3.5 and a small ε₂.", "From 1.53 eV to 2.31 eV, ε₁ is negative for one polarisation and positive for another, and that is the widest of several such stretches. But to count as hyperbolic it has to be larger in size than ε₂ in both, and no such range is 0.05 eV wide. Within that stretch it comes nearest at 2.09 eV, where ε is −6.9 + 41i along a, −9.9 + 48i along b and 7.8 + 40i along c."]}, "run_times": {"this_property": ["r²SCAN single point with independent-particle optics (4 atoms, 1,024 k-points, 70 bands, k·p interpolation between the k-points): 71 s on 4 vCPUs (AMD EPYC)."]}}